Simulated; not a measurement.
{"formula": "C16H10S2", "space_group": "P-1", "property": "orbital make-up of the electronic states", "method": {"name": "r²SCAN+rVV10, with Löwdin's projections of the states", "program": "our DFT code", "known_error": "In our tests on 61 crystals, our DFT code and VASP agreed within 0.05 eV on a centre and 1 point on a share nine times in ten, but another choice of orbitals often changes a share by 10 to 60% of itself, and typically moves a centre by 0.1 eV, or by 0.3 for an early metal's d and 0.7 for a metal's p."}, "notes": ["Our DFT code projects the states on free atoms' orbitals, made orthogonal by Löwdin's method, and our own script averages over energy, so counts and shares are approximate.", "A shell's centre is the mean energy of the middle 80% of its filled states, over all its element's atoms, and its marks are the means around their 10% and 90% points. Its count includes its share of the bonds, so a formally empty shell has one too.", "Energies are from the valence-band top, and states are counted down to −12 eV, or −17 for C 2p and S 3p. A shell may have gaps between its marks, so its centre is a mean and needn't be a level. Weight in a distant band can pull a mark far out, and the centre too.", "The shares of the highest filled and the lowest empty state are means over any states that are degenerate with them. Those within 0.3 eV can differ, since a flatter band nearby can outweigh that state.", "The rest of the states lies in shells that aren't named, such as most elements' outer s, or in no orbital, as between the atoms.", "The remaining notes are on the crystal's structure and ground state.", "In a crystal of molecules, the gap in r²SCAN+rVV10 was typically 35 to 45% narrower than by G₀W₀ in our tests."], "values": {"filled_shells": {"C 2p": {"electrons_per_atom": 3.1, "centre_eV": null, "lower_mark_eV": null, "upper_mark_eV": -1.2}, "H 1s": {"electrons_per_atom": 0.7, "centre_eV": -6.42, "lower_mark_eV": -9.9, "upper_mark_eV": -3.6}, "S 3p": {"electrons_per_atom": 4.1, "centre_eV": -3.26, "lower_mark_eV": -8.7, "upper_mark_eV": -0.3}}, "shares_within_0.3_eV_of_the_valence_band_top_percent": {"C 2p": 58, "S 3p": 39, "the rest": 3}, "shares_within_0.3_eV_of_the_conduction_band_bottom_percent": {"C 2p": 71, "S 3p": 19, "H 1s": 1, "the rest": 10}, "shares_of_the_highest_filled_state_percent": {"C 2p": 63, "S 3p": 35, "the rest": 2}, "shares_of_the_lowest_empty_state_percent": {"C 2p": 68, "S 3p": 21, "H 1s": 1, "the rest": 10}}, "structure": {"cell": {"a": 5.83, "b": 8.574, "c": 13.056, "alpha": 95.41, "beta": 99.01, "gamma": 104.2}, "sites": [["C", "2i", 0.0083, 0.4962, 0.316], ["C", "2i", 0.0593, 0.31, 0.4406], ["C", "2i", 0.1564, 0.4399, 0.389], ["C", "2i", 0.1538, 0.9471, 0.3093], ["C", "2i", 0.1902, 0.761, 0.582], ["C", "2i", 0.2023, 0.7381, 0.0731], ["C", "2i", 0.2122, 0.2509, 0.5138], ["C", "2i", 0.2393, 0.5754, 0.7055], ["C", "2i", 0.2454, 0.9135, 0.2363], ["C", "2i", 0.2949, 0.6833, 0.9896], ["C", "2i", 0.3383, 0.7036, 0.654], ["C", "2i", 0.3454, 0.2003, 0.5747], ["C", "2i", 0.3229, 0.1213, 0.9415], ["C", "2i", 0.345, 0.8638, 0.1505], ["C", "2i", 0.4161, 0.0656, 0.8584], ["C", "2i", 0.4665, 0.2482, 0.0175], ["H", "2i", 0.017, 0.684, 0.079], ["H", "2i", 0.0853, 0.5964, 0.2763], ["H", "2i", 0.0732, 0.9764, 0.3738], ["H", "2i", 0.1374, 0.0661, 0.9467], ["H", "2i", 0.1818, 0.587, 0.9301], ["H", "2i", 0.2676, 0.86, 0.5414], ["H", "2i", 0.3485, 0.4963, 0.406], ["H", "2i", 0.3036, 0.9675, 0.7997], ["H", "2i", 0.4676, 0.1586, 0.6282], ["H", "2i", 0.5304, 0.7597, 0.6709], ["S", "2i", 0.3288, 0.3123, 0.12], ["S", "2i", 0.4223, 0.4906, 0.7945]], "relaxed_in": "r²SCAN+rVV10", "starting_structure": "a measured one from the Crystallography Open Database"}, "ground_state": {"method": "r²SCAN+rVV10", "program": "our DFT code", "energy_above_hull_meV_per_atom": 314, "magnetic_order": "none"}, "notes_on_the_results": {"notes": ["Part of C 2p lies far down, among the s bands, which pull its lower mark down to −11.8 eV, and can pull its centre too, which comes out at −5.19 eV, so neither is given as a value.", "The remaining notes are on the crystal's structure and ground state.", "Its volume ends 7% smaller than in the measured structure from which it began. The calculation leaves out thermal and zero-point expansion."]}, "run_times": {"this_property": ["Our DFT code, r²SCAN+rVV10 single point with density of states (56 atoms, 45 k-points, 350-point k-mesh for the density of states): 2.0 min on 16 vCPUs (AMD EPYC)."]}}